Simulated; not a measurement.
{"formula": "MgAu2In", "space_group": "P2/m", "property": "relaxed structure and formation energy", "method": {"name": "r²SCAN", "program": "dft", "known_error": "On alloys and other crystals with few anions or none in our tests, it missed measured formation enthalpies by 0.05 eV per atom and volumes by 1.5% on average. Its competing phases and elements may have used any of our builds. Put on one zero, their energies agreed within 0.13 meV per atom in nine of ten, but about one magnetic run in fifty ended in another state."}, "notes": ["A learned potential took the relaxation's first steps, and DFT finished it. No distortion of lower symmetry was looked for, except any that an order of spins or orbitals brings, so the crystal may be unstable against one.", "The values with spin–orbit coupling rest on a further run, with no atom moved. All the others leave it out.", "The hull is built from a list of measured and predicted phases of these elements, in the same method. Most of those were relaxed by a learned potential and then loosely by DFT, which in a few left the potential's cell as it was.", "In our tests the cohesive energies of 22 transition metals missed by 0.4 eV per atom on average, and a compound carries its elements' errors in proportion.", "The states at the Fermi level are averaged over about 0.1 eV.", "The formation energy is relative to hcp Mg, fcc Au and tetragonal In."], "values": {"formation_energy_eV_per_atom": -0.399, "energy_above_hull_meV_per_atom": 51, "cohesive_energy_eV_per_atom": 3.14, "band_gap_eV": 0.0, "states_at_fermi_level_per_eV_per_atom": 0.3, "unenhanced_sommerfeld_coefficient_mJ_per_K2_per_mol_of_atoms": 0.71, "density_g_per_cm3": 11.75, "volume_Å3_per_atom": 18.84, "magnetic_order": "none", "formation_energy_with_spin_orbit_eV_per_atom": -0.398, "band_gap_with_spin_orbit_eV": 0.0, "states_at_fermi_level_with_spin_orbit_per_eV_per_atom": 0.31, "dimensions_of_bonding": 3, "is_polar": false, "nearest_neighbours_Å": {"Mg–Au": 2.83, "Au–In": 2.97}, "neighbours": {"Mg": "8 Au at 2.83 Å and 2 In at 3.23 Å", "Au": "4 Mg at 2.83 Å, 6 Au (1 at 2.95, 4 at 3.41 and 1 at 3.51 Å) and 4 In (2 at 2.97 and 2 at 3.00 Å)", "In": "8 Au (4 at 2.97 and 4 at 3.00 Å), 2 Mg at 3.23 Å and 4 In at 3.41 Å"}, "shortest_distances_of_other_pairs_Å": {"Mg–Mg": 3.41}, "lowest_mixture_of_other_formulas": [{"formula": "Mg2Au3", "space_group": "I4/mmm", "share_of_atoms": 0.625, "formation_energy_eV_per_atom": -0.533, "structure_is_from": "Alexandria"}, {"formula": "AuIn2", "space_group": "Fm-3m", "share_of_atoms": 0.375, "formation_energy_eV_per_atom": -0.312, "structure_is_from": "the Materials Project"}], "energy_above_that_mixture_meV_per_atom": 51}, "structure": {"cell": {"a": 3.414, "b": 3.415, "c": 6.465, "beta": 90.46}, "sites": [["Mg", "1a", 0, 0, 0], ["Au", "2n", 0.4946, 0.5, 0.7718], ["In", "1c", 0, 0, 0.5]], "relaxed_in": "r²SCAN", "before_relaxation": {"source": "a calculated one from the Alexandria database", "space_group": "P2/m", "cell": {"a": 3.356, "b": 3.534, "c": 6.577, "beta": 91.57}, "sites": [["Mg", "1a", 0, 0, 0], ["Au", "2n", 0.4865, 0.5, 0.7732], ["In", "1c", 0, 0, 0.5]]}}, "notes_on_the_results": {"notes": ["The crystal's structure is within 0.1 Å of space group P4/mmm.", "Another structure of this formula, one built by analogy with a form of MgAu₂Ga, in space group P6_3/mmc, lies 21 meV per atom below the crystal. That structure has a formation energy of −0.420 eV per atom and 19.9 Å³ per atom, and is listed with 8 atoms in its primitive cell. On its own mesh of k-points, that structure's gap is zero in r²SCAN.", "No lower state came from starting with parallel spins."]}, "run_times": {"relaxation_and_ground_state": ["The learned potential PET-MAD, first guess at the structure, which DFT may not use (4 atoms): 14 s on 4 vCPUs (Intel Xeon).", "r²SCAN single point, 4 runs (4 atoms): from 7 s (120 k-points, spin-polarised) to 12 s (400 k-points, spin-polarised, light settings) on 4 vCPUs (AMD EPYC), summing to 37 s.", "r²SCAN relaxation (4 atoms, 504 k-points, 12 steps): 48 s on 4 vCPUs (Intel Xeon).", "r²SCAN relaxation (4 atoms, 2,744 k-points, 10 steps): 36 s on 16 vCPUs (AMD EPYC).", "r²SCAN single point with band energies (4 atoms, 576 k-points, bands at 738 k-points): 8 s on 16 vCPUs (AMD EPYC).", "r²SCAN single point with density of states (4 atoms, 1,728 k-points): 10 s on 16 vCPUs (AMD EPYC).", "r²SCAN+SOC single point with density of states (4 atoms, 1,728 k-points): 28 s on 16 vCPUs (AMD EPYC).", "Together these used 28 vCPU-minutes."]}}